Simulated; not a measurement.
{"formula": "Sb2Se", "space_group": "C2/m", "property": "optical response and colour of a metal", "method": {"name": "r²SCAN+rVV10", "program": "dft", "known_error": "In our tests on 21 metals, its reflectance near 633 nm missed the measured one by 4 percentage points in the median, but by 19 to 28 in copper, TiN and AuAl₂, and in an earlier test by 38 in VN."}, "notes": ["The spectrum is that of independent particles, without local fields or spin–orbit coupling. The free electrons' damping isn't calculated, but taken as 0.1 eV. The transitions between bands are smeared by 0.1 eV, and their lifetimes, which would smooth peaks and dips, are left out.", "A reflectance is a flat surface's at normal incidence, and the colour is that of its mirror reflection in daylight. They and ε are means over polarisations. The film is free-standing and has that mean ε, and the sunlight is AM1.5G. The sphere is far smaller than the wavelength, and a value for a range is a mean over photon energy. The dip is the lowest clear local minimum from 390 to 750 nm, and its place is only rough.", "The lowest plasmon is taken as the first energy at which ε₁ rises through zero with an ε₂ under 2, or under 5 if that zero is sharp. The strongest peak of energy loss can lie far higher."], "caution": "The crystal's structure or ground state is in some doubt; see the notes after the results.", "values": {"unscreened_plasma_energy_of_free_electrons_eV": 5.77, "least_unscreened_plasma_energy_over_polarisations_eV": 3.97, "polarisation_of_plasmon_and_onset": "in the direction in which the crystal conducts best", "lowest_plasmon_eV": 6.81, "interband_onset_eV": null, "reflectance_percent": {"450 nm": 61, "550 nm": 58, "633 nm": 55, "650 nm": 57}, "permittivity_at_633_nm": {"ε1": -3.0, "ε2": 17}, "dip_in_reflectance": {"wavelength_nm": 600, "reflectance_percent": 53}, "interband_ε2": {"0.5 eV": 50, "0.75 eV": 38, "1 eV": 23, "1.25 eV": 20, "1.5 eV": 21, "2 eV": 17, "3 eV": 13, "5 eV": 4.9}, "plasmonic_quality_−ε1/ε2_at_633_nm": 0.17, "colour_CIELAB": {"L*": 80, "a*": -2, "b*": -4, "C*": 4}, "sunlight_absorbed_by_an_opaque_piece_percent": 35, "daylight_through_a_10_nm_film_percent": 21, "width_of_hyperbolic_range_eV": 0.0, "absorption_of_a_small_sphere_in_water_um2_per_um3": {"400 to 700 nm": 14, "700 to 1350 nm": 5.3}, "mean_interband_ε2_from_800_to_2500_nm": 28}, "structure": {"cell": {"a": 13.522, "b": 4.201, "c": 6.1, "beta": 97.49}, "sites": [["Sb", "2a", 0, 0, 0], ["Sb", "2c", 0, 0, 0.5], ["Sb", "4i", 0.3346, 0, 0.0046], ["Se", "4i", 0.3526, 0, 0.4387]], "relaxed_in": "r²SCAN+rVV10", "starting_structure": "a calculated one from the Alexandria database"}, "ground_state": {"method": "r²SCAN+rVV10", "program": "dft", "energy_above_hull_meV_per_atom": 76, "magnetic_order": "none"}, "notes_on_the_results": {"notes": ["The free electrons' plasma energy is 5.77 eV (6.9 at 4° from a, 6.1 along b and 4.0 nearly perpendicular to the ab plane). The plasmon is given for light polarised in the direction in which the crystal conducts best. With the transitions between bands, the lowest plasmon lies at 6.81 eV, where that polarisation's ε₁ rises through zero and ε₂, with the free electrons' part, is 2.4. With such a loss a zero counts only if its width is under a fifth of its energy, and this one's width is 1.27 eV.", "Up to 8 eV, the mean ε₂ of the transitions between bands has a local peak of 23 at 2.3 eV. For light polarised in the direction in which the crystal conducts best, the ε₂ of the transitions between bands is already over 1 at 0.3 eV, the lowest energy that is looked at, so no onset is given. A clear window, in which it stays under 1 just above the plasmon, is looked for only where the plasmon lies under 5 eV.", "At 633 nm, depending on the polarisation, the reflectance runs from 51 to 59%, a contrast of 8 points.", "The absorption of a small sphere of it in water has no strong, clear peak between 0.5 and 5 eV, but rises to 108 μm² per μm³ by 5 eV. The sphere's plasmon needs ε₁ near −3.5 and a small ε₂.", "From 1.07 eV to 1.68 eV, ε₁ is negative for one polarisation and positive for another, and that is the widest of several such stretches. But to count as hyperbolic it has to be larger in size than ε₂ in both, and no such range is 0.05 eV wide. Within that stretch it comes nearest at 1.24 eV, where ε is −26 + 19i at 4° from a and 7.3 + 24i nearly perpendicular to the ab plane.", "The remaining notes are on the crystal's structure and ground state.", "Another structure of this formula, one built by analogy with a form of Sb₂Te, in space group P-3m1, whose strongest bonds, judged by their lengths, form layers, lies 54 meV per atom below the crystal."]}, "run_times": {"this_property": ["r²SCAN+rVV10 single point with independent-particle optics (6 atoms, 360 k-points, 180-point k-mesh for the optics, 96 bands, k·p interpolation between the k-points): 2.0 min on 4 vCPUs (AMD EPYC)."]}}